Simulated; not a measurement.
{"title": "The residual resistivity of Ta (bcc) with P on sites of Ta, 12.0 for each 100 of all its sites", "composition, at.%": {"Ta": 88.0, "P": 12.0}, "the perfect crystal": "Ta (bcc), Im-3m (229)", "series": ["The residual resistivity of Ta (bcc) with P on sites of Ta", "The residual resistivity of Ta (bcc) with defects, about 12 for each 100 of all the crystal's sites", "The residual resistivity of metals with P on sites of the host, about 12 for each 100 of all the crystal's sites"], "method": "The Kubo–Greenwood formula, summed by our own script on the levels and velocities of plane-wave PAW DFT in VASP 6.6.1, in r²SCAN, PBEsol and LDA, all on structures that PBEsol relaxed at 400 eV on 2×2×2 k-points. Each method has one self-consistent run on each cell, on 8 other inequivalent k-points, at 400 eV, with a Gaussian smearing of 0.1 eV and the PBE PAW datasets P and Ta. The runs have no spin, and no moments were tried. A periodic cell conducts perfectly by itself, so each one's conductivity, as a mean over directions, was summed with an added scattering rate η of 0.1 to 0.5 eV (a Lorentzian's half width), and fitted to 1/(ρ + aη) + cη. The result is the cells' mean ρ, and the extrapolation is our own. The atoms are at rest, so it leaves out phonons, as well as grain boundaries, surfaces, spin–orbit coupling and localisation beyond the cell.", "structures found by": "Three supercells of different shapes each had 200 Ta sites. In each, 24 random Ta atoms were replaced by P. Each cell was shaken and relaxed on the learned potential PET-MAD, and PBEsol then relaxed its atoms and its cell. The disorder is frozen in, and wasn't annealed. We didn't calculate whether the crystal would hold so much, or would hold it in this form, so a real film may instead have other defects, clusters or a second phase.", "our tests": "We compared about 680 of our results with about 3 defects for each 100 sites, in PBEsol, with the dilute limit by another method and program, which they needn't match exactly. In hosts with ample carriers, about 530 defects with no spin gave a median of 0.99 times that limit, with four fifths between 0.78 and 1.22 times, and all between 0.3 and 2.5. Another 70 weak scatterers, whose limit is under 5 µΩ·cm, gave 0.8 to 2.3 times, and 34 that were run with spin 0.2 to 1.9. In semimetals and other hosts with few carriers, 46 gave 0.1 to 3.3 times. That leaves out the cases that we call unresolved and ten whose guests lay in another place, and no larger amount was compared. The functionals share these errors, so their spread is no bound on them.", "lab check": "This method narrowly passed its lab check on crystals. r²SCAN (or PBEsol, for three with moments) was off by a factor of 1.32 on average, where our limit for passing is 1.35, against the measured residual resistivities of 21 crystals with 2 to 26% of vacancies or solutes. It gave 0.6 to 1.3 times the measured value, but 3.5 times for one nitride whose perfect crystal is unstable. It put in the right order all ten pairs that differ only in amount, and whose measured values differ by over 20%. None had interstitials or exchanged atoms, and none was of NiAl, TiN, Ru, Mo, Rh or Ir.", "doubts": ["Some of these results are doubtful; see the notes after them."], "results": {"r²SCAN": {"the residual resistivity, in µΩ·cm": 95.0, "the same from each cell alone, µΩ·cm": [102, 97.9, 85.2], "the same from η of 0.2 to 0.6 eV, µΩ·cm": 95.3, "the same for the perfect crystal, which should give zero, µΩ·cm": 0.0, "states at the Fermi level, per eV and atom": 0.81, "the perfect crystal's states there": 1.2}, "PBEsol": {"the residual resistivity, in µΩ·cm": 90.0, "the same from each cell alone, µΩ·cm": [96.5, 92.2, 81.3], "the same from η of 0.2 to 0.6 eV, µΩ·cm": 90.3, "the same for the perfect crystal, which should give zero, µΩ·cm": 0.0, "states at the Fermi level, per eV and atom": 0.86, "the perfect crystal's states there": 1.3}, "LDA": {"the residual resistivity, in µΩ·cm": 87.9, "the same from each cell alone, µΩ·cm": [94.3, 90.0, 79.6], "the same from η of 0.2 to 0.6 eV, µΩ·cm": 88.3, "the same for the perfect crystal, which should give zero, µΩ·cm": 0.0, "states at the Fermi level, per eV and atom": 0.86, "the perfect crystal's states there": 1.3}}, "the methods' range, as % of their mean": 8, "the resistivity over the number of defects for each 100 of all the sites, µΩ·cm": {"r²SCAN": 7.9, "PBEsol": 7.5, "LDA": 7.3}, "each element's rough share of the states at the Fermi level within the atoms' spheres, in r²SCAN, %": {"Ta": 99, "P": 1}, "the relaxed cells, in PBEsol": {"density, g/cm³": 15.9, "the perfect crystal's density, g/cm³": 17.1, "swelling over the perfect crystal with as many sites, % by volume (unsure by 0.5 points or more)": -2.7, "the largest principal strain of any cell against the perfect crystal, at equal volumes, % (unsure by up to 2 points)": 2.5, "rms move of the atoms from their sites, Å": 0.42, "shortest and typical distance from an atom of the first element to the nearest of the second, Å": {"P–P": [2.87, 3.48], "P–Ta": [2.37, 2.51], "Ta–Ta": [2.5, 2.73]}}, "the first cell": {"vectors, Å": [[-3.048, -6.662, -13.031], [3.369, -13.036, 6.292], [-14.501, -1.359, 4.93]], "atoms, Å": [["P", -1.56, -14.53, -8.33], ["P", -12.23, -13.17, -5.66], ["P", -12.28, -19.02, 0.14], ["P", -9.09, -16.52, -3.33], ["P", -13.97, -14.01, -1.33], ["P", -9.43, -9.74, -6.8], ["P", -15.72, -10.19, -3.27], ["P", -0.24, -13.6, -3.66], ["P", -5.94, -16.61, 2.83], ["P", -0.12, -13.53, -0.24], ["P", -14.8, -7.4, -1.94], ["P", -13.08, -9.28, -0.48], ["P", -2.69, -7.02, -3.55], ["P", -3.42, -13.35, 3.38], ["P", -12.77, -9.32, 3.17], ["P", -10.99, -11.63, 4.61], ["P", -3.56, -6.1, 0.16], ["P", -6.01, -12.87, 6.1], ["P", -9.8, -7.05, 2.72], ["P", -5.97, -6.8, 2.74], ["P", -1.14, -1.85, -2.13], ["P", -9.0, -12.49, 9.27], ["P", -6.31, -9.29, 6.12], ["P", -5.1, -14.23, -8.09], ["Ta", -9.45, -19.42, -3.32], ["Ta", -7.87, -17.94, -5.24], ["Ta", -6.23, -16.24, -6.74], ["Ta", -6.32, -19.58, -3.47], ["Ta", -4.75, -17.93, -5.22], ["Ta", -3.46, -16.09, -7.29], ["Ta", -1.68, -17.8, -5.44], ["Ta", -14.29, -14.63, -5.07], ["Ta", -13.72, -18.58, -1.79], ["Ta", -13.55, -15.87, -2.73], ["Ta", -11.19, -15.11, -4.18], ["Ta", -9.8, -13.36, -6.33], ["Ta", -8.4, -11.68, -8.32], ["Ta", -6.44, -9.81, -9.81], ["Ta", -4.81, -8.2, -11.36], ["Ta", -11.06, -17.51, -1.97], ["Ta", -8.09, -14.77, -4.91], ["Ta", -6.57, -12.94, -6.56], ["Ta", -4.79, -11.44, -8.26], ["Ta", -3.08, -9.89, -9.79], ["Ta", -7.83, -17.92, -1.68], ["Ta", -6.32, -16.31, -3.47], ["Ta", -4.79, -14.64, -5.11], ["Ta", -3.25, -13.07, -6.72], ["Ta", -1.37, -11.73, -8.22], ["Ta", -4.63, -17.95, -1.89], ["Ta", -3.12, -16.3, -3.63], ["Ta", -1.28, -14.74, -5.73], ["Ta", 0.04, -16.3, -3.76], ["Ta", -16.2, -9.73, -6.57], ["Ta", -14.97, -7.75, -8.05], ["Ta", -14.25, -11.47, -5.0], ["Ta", -13.14, -9.41, -6.4], ["Ta", -11.3, -8.07, -7.95], ["Ta", -12.65, -12.9, -3.2], ["Ta", -11.14, -10.87, -4.93], ["Ta", -8.0, -8.13, -8.21], ["Ta", -6.47, -6.49, -9.91], ["Ta", -12.69, -16.13, -0.05], ["Ta", -11.2, -14.42, -1.42], ["Ta", -9.62, -12.83, -3.16], ["Ta", -8.16, -11.33, -4.97], ["Ta", -6.46, -9.83, -6.62], ["Ta", -4.8, -8.17, -8.32], ["Ta", -3.08, -6.26, -10.33], ["Ta", -10.95, -17.6, 1.58], ["Ta", -9.38, -16.16, -0.02], ["Ta", -7.9, -14.6, -1.72], ["Ta", -6.35, -13.0, -3.36], ["Ta", -4.73, -11.37, -5.0], ["Ta", -3.02, -9.86, -6.7], ["Ta", -7.79, -17.86, 1.49], ["Ta", -6.18, -16.3, -0.16], ["Ta", -4.65, -14.7, -1.85], ["Ta", -3.02, -13.12, -3.56], ["Ta", -1.36, -11.57, -5.01], ["Ta", -3.01, -16.35, -0.22], ["Ta", -1.53, -14.8, -1.88], ["Ta", 0.12, -16.24, -0.18], ["Ta", -14.73, -8.0, -4.71], ["Ta", -12.97, -6.36, -6.41], ["Ta", -14.23, -11.45, -1.55], ["Ta", -13.02, -9.54, -3.09], ["Ta", -11.28, -8.02, -4.73], ["Ta", -9.59, -6.55, -6.48], ["Ta", -12.85, -13.24, 0.78], ["Ta", -11.32, -11.19, -1.2], ["Ta", -9.56, -9.69, -3.09], ["Ta", -7.97, -8.19, -4.93], ["Ta", -6.25, -6.57, -6.62], ["Ta", -1.42, -17.94, -2.06], ["Ta", -12.79, -15.95, 3.12], ["Ta", -10.8, -14.55, 1.8], ["Ta", -9.41, -12.95, 0.12], ["Ta", -7.82, -11.42, -1.64], ["Ta", -6.21, -9.74, -3.36], ["Ta", -4.55, -8.14, -5.06], ["Ta", -3.0, -6.57, -6.94], ["Ta", -9.3, -16.16, 3.31], ["Ta", -7.62, -14.66, 1.7], ["Ta", -6.1, -13.02, -0.07], ["Ta", -4.51, -11.44, -1.82], ["Ta", -2.91, -9.81, -3.51], ["Ta", -1.22, -8.12, -5.36], ["Ta", -4.56, -14.67, 1.47], ["Ta", -2.85, -13.04, -0.29], ["Ta", -1.02, -11.55, -2.03], ["Ta", -13.8, -10.89, 1.37], ["Ta", -1.48, -14.43, 1.72], ["Ta", 1.82, -14.48, 1.41], ["Ta", -16.18, -5.98, -3.38], ["Ta", -12.83, -6.32, -3.16], ["Ta", -11.09, -8.06, -1.6], ["Ta", -9.5, -6.47, -3.26], ["Ta", -7.82, -5.0, -4.96], ["Ta", -12.83, -13.33, 3.74], ["Ta", -11.08, -11.41, 2.01], ["Ta", -9.36, -9.86, 0.02], ["Ta", -7.8, -8.11, -1.67], ["Ta", -6.2, -6.59, -3.3], ["Ta", -4.65, -4.96, -4.85], ["Ta", -10.78, -14.43, 5.03], ["Ta", -9.2, -12.9, 3.34], ["Ta", -7.72, -11.39, 1.65], ["Ta", -6.06, -9.85, -0.18], ["Ta", -4.26, -7.99, -1.68], ["Ta", -1.73, -5.02, -4.94], ["Ta", -12.75, -3.17, 0.22], ["Ta", -7.69, -14.52, 5.05], ["Ta", -6.07, -12.92, 3.22], ["Ta", -4.19, -11.47, 1.64], ["Ta", -2.71, -10.05, -0.25], ["Ta", -1.23, -8.42, -1.91], ["Ta", -4.89, -15.0, 4.72], ["Ta", -0.75, -11.51, 1.25], ["Ta", 0.61, -9.71, -0.39], ["Ta", -1.64, -14.66, 4.69], ["Ta", 0.64, -13.06, 3.47], ["Ta", -12.37, -12.5, 6.57], ["Ta", -14.47, -4.62, -1.49], ["Ta", -14.35, -8.01, 1.54], ["Ta", -12.86, -6.49, -0.12], ["Ta", -11.05, -4.76, -1.52], ["Ta", -11.35, -8.53, 1.28], ["Ta", -9.53, -6.56, 0.07], ["Ta", -7.94, -4.97, -1.61], ["Ta", -6.42, -3.33, -3.25], ["Ta", -9.59, -9.6, 3.46], ["Ta", -7.83, -8.23, 1.5], ["Ta", -6.24, -6.54, 0.0], ["Ta", -4.77, -4.81, -1.67], ["Ta", -3.11, -3.12, -3.19], ["Ta", -10.86, -14.03, 8.37], ["Ta", -9.26, -12.62, 6.48], ["Ta", -7.56, -11.13, 4.83], ["Ta", -6.11, -9.66, 3.07], ["Ta", -4.48, -8.29, 1.37], ["Ta", -1.85, -5.48, -1.61], ["Ta", -7.88, -14.46, 8.11], ["Ta", -4.52, -11.11, 4.62], ["Ta", -2.45, -9.34, 3.12], ["Ta", -1.8, -7.81, 0.86], ["Ta", 0.27, -6.7, -0.01], ["Ta", -3.27, -13.01, 6.19], ["Ta", -1.68, -11.63, 4.09], ["Ta", 0.64, -9.13, 2.54], ["Ta", -0.11, -12.86, 6.15], ["Ta", 1.69, -10.78, 4.66], ["Ta", -14.48, -5.0, 1.57], ["Ta", -12.72, -6.61, 3.3], ["Ta", -11.21, -4.99, 1.8], ["Ta", -9.61, -3.48, 0.43], ["Ta", -11.79, -9.43, 5.66], ["Ta", -10.38, -6.92, 5.24], ["Ta", -7.96, -5.21, 2.19], ["Ta", -6.58, -3.28, 0.1], ["Ta", -10.63, -10.83, 8.18], ["Ta", -9.04, -9.15, 6.38], ["Ta", -7.7, -7.57, 4.34], ["Ta", -4.99, -4.68, 1.66], ["Ta", -3.2, -3.07, -0.1], ["Ta", -7.55, -11.0, 7.84], ["Ta", -4.72, -7.97, 4.71], ["Ta", -3.28, -6.34, 3.05], ["Ta", -1.67, -4.84, 1.49], ["Ta", -0.19, -3.43, -0.18], ["Ta", -0.25, -6.67, 3.23], ["Ta", -13.02, -3.19, 3.27], ["Ta", -13.01, -6.29, 6.53], ["Ta", -11.55, -4.57, 4.93], ["Ta", -9.8, -3.03, 3.49], ["Ta", -8.28, -1.44, 1.67], ["Ta", -11.46, -11.4, -7.72], ["Ta", -6.72, -3.07, 3.38], ["Ta", -5.01, -1.52, 1.58], ["Ta", 2.75, -13.27, 6.03]]}, "notes_on_the_results": {"doubts": ["In the relaxation up to 21% of a cell's atoms on sites moved by over 0.6 Å, so the lattice has partly rebuilt itself, and the name says only how it began."]}, "run_times": ["relaxations with the learned potential PET-MAD, and not DFT, 4 runs (200 atoms): 104 to 195 s each on 4 vCPUs (AMD EPYC).", "PBEsol relaxation, in VASP, 7 runs (200 atoms): 259 to 5,607 s each on 32 vCPUs (AMD EPYC, Intel Xeon).", "r²SCAN single point with optical matrix elements, in VASP, 6 runs (200 atoms): 2,686 to 3,743 s each on 32 vCPUs (AMD EPYC, Intel Xeon).", "PBEsol single point with optical matrix elements, in VASP, 6 runs (200 atoms): 925 to 3,154 s each on 32 vCPUs (AMD EPYC, Intel Xeon).", "LDA single point with optical matrix elements, in VASP, 6 runs (200 atoms): 1,363 to 2,758 s each on 32 vCPUs (AMD EPYC, Intel Xeon)."]}